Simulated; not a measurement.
{"formula": "Tl2TiBr2Cl4", "space_group": "C2/m", "property": "orbital make-up of the electronic states", "method": {"name": "r²SCAN+rVV10, with Löwdin's projections of the states", "program": "our DFT code", "known_error": "In our tests on 61 crystals, our DFT code and VASP agreed within 0.05 eV on a centre and 1 point on a share nine times in ten, but another choice of orbitals often changes a share by 10 to 60% of itself, and typically moves a centre by 0.1 eV, or by 0.3 for an early metal's d and 0.7 for a metal's p."}, "notes": ["Our DFT code projects the states on free atoms' orbitals, made orthogonal by Löwdin's method, and our own script averages over energy, so counts and shares are approximate.", "A shell's centre is the mean energy of the middle 80% of its filled states, over all its element's atoms, and its marks are the means around their 10% and 90% points. Its count includes its share of the bonds, so a formally empty shell has one too.", "Energies are from the valence-band top, and states are counted down to −17 eV. A shell may have gaps between its marks, so its centre is a mean and needn't be a level. Weight in a distant band can pull a mark far out, and the centre too.", "The shares of the highest filled and the lowest empty state are means over any states that are degenerate with them. Those within 0.3 eV can differ, since a flatter band nearby can outweigh that state.", "The rest of the states lies in shells that aren't named, such as most elements' outer s, or in no orbital, as between the atoms. Most metals' empty p shells aren't projected on, so their neighbours' counts and shares take in part of that weight.", "These states are calculated without spin–orbit coupling, which would split Br 4p and Tl 6p.", "The remaining notes are on the crystal's structure and ground state.", "The gap of a halide in r²SCAN+rVV10 is typically 25 to 35% too narrow, by our tests."], "values": {"filled_shells": {"Tl 6s": {"electrons_per_atom": 2.0, "centre_eV": -3.09, "lower_mark_eV": -4.4, "upper_mark_eV": -0.6}, "Tl 6p": {"electrons_per_atom": 0.7, "centre_eV": null, "lower_mark_eV": null, "upper_mark_eV": -0.9}, "Ti 3d": {"electrons_per_atom": 2.4, "centre_eV": null, "lower_mark_eV": null, "upper_mark_eV": -1.6}, "Br 4p": {"electrons_per_atom": 5.3, "centre_eV": -1.48, "lower_mark_eV": -3.4, "upper_mark_eV": -0.4}, "Cl 3p": {"electrons_per_atom": 5.4, "centre_eV": -2.04, "lower_mark_eV": -3.6, "upper_mark_eV": -0.7}}, "shares_within_0.3_eV_of_the_valence_band_top_percent": {"Br 4p": 60, "Cl 3p": 24, "Tl 6s": 13, "Tl 6p": 1, "Ti 3d": 1, "the rest": 1}, "shares_within_0.3_eV_of_the_conduction_band_bottom_percent": {"Ti 3d": 82, "Cl 3p": 9, "Br 4p": 4, "Tl 6p": 3, "the rest": 1}, "shares_of_the_highest_filled_state_percent": {"Br 4p": 67, "Cl 3p": 24, "Tl 6s": 8, "Ti 3d": 1}, "shares_of_the_lowest_empty_state_percent": {"Ti 3d": 86, "Cl 3p": 6, "Tl 6p": 5, "Br 4p": 1, "the rest": 1}}, "structure": {"cell": {"a": 12.292, "b": 6.902, "c": 6.906, "beta": 124.3}, "sites": [["Tl", "4i", 0.2498, 0, 0.7565], ["Ti", "2a", 0, 0, 0], ["Br", "4i", 0.2488, 0, 0.2613], ["Cl", "8j", 0.0054, 0.2387, 0.7669]], "relaxed_in": "r²SCAN+rVV10", "starting_structure": "a calculated one from the Alexandria database"}, "ground_state": {"method": "r²SCAN+rVV10", "program": "our DFT code", "energy_above_hull_meV_per_atom": 2, "magnetic_order": "none"}, "notes_on_the_results": {"notes": ["Part of Tl 6p lies far down, among the s bands, which pull its lower mark down to −14.4 eV, and can pull its centre too, which comes out at −4.98 eV, so neither is given as a value.", "Part of Ti 3d lies far down, among the s bands, which pull its lower mark down to −8.1 eV, and can pull its centre too, which comes out at −2.82 eV, so neither is given as a value."]}, "run_times": {"this_property": ["Our DFT code, r²SCAN+rVV10 single point with density of states (9 atoms, 5×5×5 k-mesh, 1,210-point k-mesh for the density of states): 44 s on 16 vCPUs (Intel Xeon)."]}}